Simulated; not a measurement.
{"formula": "La2InAl3", "space_group": "Fmmm", "property": "Bader charges", "method": {"name": "r²SCAN, with Bader's analysis of the density", "program": "our DFT code", "known_error": "In our tests on over 100 crystals, our DFT code's and VASP's mean charges of an element differed by 0.01 e in the median, and by about 0.3 e at most, in perchlorates, where our DFT code's match a calculation with all the electrons."}, "notes": ["A Bader charge is not an oxidation state: in a salt it's usually smaller, and in an alloy it also counts how the atoms share the space.", "Our own script averages the atoms' charges, and gives any maximum of the density on a bond between two like atoms of a non-metal or metalloid to those atoms.", "Electrons between the atoms, as in an electride, count as an atom's unless the density has a maximum there."], "caution": "The crystal's structure or ground state is in some doubt; see the notes after the results.", "structure": {"cell": {"a": 9.011, "b": 9.055, "c": 15.683}, "sites": [["La", "8f", 0.25, 0.25, 0.25], ["La", "8g", 0.2503, 0, 0], ["In", "8i", 0, 0, 0.1667], ["Al", "8i", 0, 0, 0.3369], ["Al", "16m", 0, 0.2448, 0.4184]], "relaxed_in": "r²SCAN", "starting_structure": "a calculated one from the Alexandria database"}, "values": {"mean_charges_e": {"La": 1.41, "In": -1.74, "Al": -0.36}, "mean_basin_volumes_Å3": {"La": 25.5, "In": 36.0, "Al": 24.3}}, "ground_state": {"method": "r²SCAN", "program": "our DFT code", "energy_above_hull_meV_per_atom": 22, "magnetic_order": "none"}, "notes_on_the_results": {"notes": ["The remaining notes are on the crystal's structure and ground state.", "The crystal's relaxation moved far from the starting structure."]}, "run_times": {"this_property": ["Our DFT code, r²SCAN single point with Bader charges (12 atoms, 288 k-points): 15 s on 16 vCPUs (AMD EPYC)."]}}